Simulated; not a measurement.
{"formula": "LaPtAlO6", "space_group": "P312", "property": "phonon spectrum", "method": {"name": "harmonic phonons by finite displacements in r²SCAN", "program": "The DFT code for the forces and phonopy 4.13 for the interpolation, with our own scripts for the force constants and sums", "known_error": "In our tests on crystals that r²SCAN makes magnetic metals, the highest optical frequency at Γ, without any longitudinal shift, was typically 4% from the measured one and at worst 19% (12 crystals), but it gave a stable ferromagnet (hcp Co) a large imaginary mode in two programs."}, "notes": ["The force constants are from frozen waves at 4 distinct wavevectors, on a superlattice that is at least 10 Å across. The softest waves were calculated again with more k-points.", "The sums over the modes are given whether or not the crystal survives to each temperature, and leave out anharmonicity, thermal expansion and the spins' part.", "The k-points can move a metal's low modes far: in our tests a denser mesh raised one by half in one metal, and made a large imaginary one real in another.", "The spectrum is that of this magnetic state, and weak moments that the real metal lacks could hide an instability.", "An instability that the Fermi surface causes between the calculated wavevectors could be missed, as could a weak one to a uniform strain.", "The Debye temperature is that of a Debye spectrum with the same mean frequency, and can lie far from the usual one, which rests on the sound waves.", "The dispersion's lines are in the reciprocal axes of the conventional cell, and run from Γ up to the wave that doubles the primitive cell. A point with * is interpolated, which is least sure for the lowest branches, and can make a real mode imaginary. Without the LO–TO splitting, its longitudinal modes may be too low at ζ = 0, and any interpolated point is less sure.", "The values leave out spin–orbit coupling.", "The remaining notes are on the crystal's structure and ground state.", "The magnetic orders were compared without spin–orbit coupling, which is strong on Pt, and can change which is lowest.", "r²SCAN can choose the wrong magnetic order, or give one to a crystal that really has none."], "caution": "Some of these results are doubtful; see the notes after them.", "structure": {"cell": {"a": 5.067, "c": 5.246}, "sites": [["La", "1a", 0, 0, 0], ["Pt", "1d", "1/3", "2/3", 0.5], ["Al", "1f", "2/3", "1/3", 0.5], ["O", "6l", 0.3714, 0.0076, 0.2996]], "relaxed_in": "r²SCAN", "starting_structure": "a calculated one from the Alexandria database"}, "values": {"has_imaginary_modes": false, "highest_frequency_cm-1": 705, "optical_frequencies_at_gamma_cm-1": [104, 104, 122, 223, 228, 228, 274, 277, 277, 307, 367, 367, 439, 439, 497, 497, 524, 543, 543, 591, 626, 633, 633, 703], "frequencies_at_zone_boundary_cm-1": {"L": [20, 78, 87, 112, 121, 154, 179, 218, 232, 254, 272, 290, 309, 358, 386, 441, 453, 512, 524, 533, 548, 589, 590, 603, 624, 635, 683], "M": [56, 60, 87, 104, 116, 157, 173, 230, 235, 266, 270, 287, 325, 358, 371, 445, 448, 513, 532, 534, 552, 572, 595, 596, 629, 638, 687], "A": [72, 72, 86, 86, 113, 142, 209, 209, 239, 270, 288, 288, 313, 372, 372, 438, 438, 517, 517, 532, 549, 549, 580, 617, 617, 635, 705]}, "dispersion_cm-1": {"(ζ, 0, 0)": {"ζ = 0": [0, 0, 0, 104, 104, 122, 223, 228, 228, 274, 277, 277, 307, 367, 367, 439, 439, 497, 497, 524, 543, 543, 591, 626, 633, 633, 703], "ζ = 1/4*": [37, 65, 86, 92, 119, 131, 185, 230, 239, 263, 266, 286, 325, 357, 368, 443, 444, 515, 519, 519, 546, 547, 599, 612, 632, 635, 695], "ζ = 1/2": [56, 60, 87, 104, 116, 157, 173, 230, 235, 266, 270, 287, 325, 358, 371, 445, 448, 513, 532, 534, 552, 572, 595, 596, 629, 638, 687]}, "(ζ, ζ, 0)": {"ζ = 0": [0, 0, 0, 104, 104, 122, 223, 228, 228, 274, 277, 277, 307, 367, 367, 439, 439, 497, 497, 524, 543, 543, 591, 626, 633, 633, 703], "ζ = 1/3*": [51, 81, 97, 115, 124, 127, 193, 207, 238, 252, 280, 295, 332, 360, 369, 443, 453, 511, 532, 534, 567, 573, 577, 592, 627, 651, 681], "ζ = 1/2": [56, 60, 87, 104, 116, 157, 173, 230, 235, 266, 270, 287, 325, 358, 371, 445, 448, 513, 532, 534, 552, 572, 595, 596, 629, 638, 687]}, "(0, 0, ζ)": {"ζ = 0": [0, 0, 0, 104, 104, 122, 223, 228, 228, 274, 277, 277, 307, 367, 367, 439, 439, 497, 497, 524, 543, 543, 591, 626, 633, 633, 703], "ζ = 1/4*": [42, 46, 81, 95, 102, 133, 215, 221, 229, 280, 282, 285, 304, 369, 371, 438, 440, 503, 512, 528, 545, 545, 586, 625, 628, 630, 705], "ζ = 1/2": [72, 72, 86, 86, 113, 142, 209, 209, 239, 270, 288, 288, 313, 372, 372, 438, 438, 517, 517, 532, 549, 549, 580, 617, 617, 635, 705]}}, "density_of_states": {"bin_width_cm-1": 40, "percent_of_modes": [0, 7, 11, 4, 4, 7, 7, 6, 5, 5, 0, 7, 4, 12, 7, 10, 1, 3]}, "mean_frequency_cm-1": 364, "mean_frequency_by_element_cm-1": {"La": 101, "Pt": 199, "Al": 379, "O": 432}, "debye_temperature_of_the_mean_frequency_K": 697, "widest_gap_cm-1": 52, "branch_groups": [{"branches": 13, "range_cm-1": [0, 333], "kinetic_energy_percent": {"O": 50, "La": 23, "Pt": 19}}, {"branches": 2, "range_cm-1": [355, 386], "kinetic_energy_percent": {"O": 46, "Al": 46}}, {"branches": 2, "range_cm-1": [438, 456], "kinetic_energy_percent": {"O": 89}}, {"branches": 3, "range_cm-1": [496, 534], "kinetic_energy_percent": {"O": 78, "Al": 19}}, {"branches": 7, "range_cm-1": [543, 705], "kinetic_energy_percent": {"O": 92}}], "zero_point_energy_meV_per_atom": 67.6, "vibrational_free_energy_meV_per_atom": {"50 K": 67, "100 K": 65, "200 K": 56, "298 K": 39, "600 K": -48, "1000 K": -220}, "vibrational_entropy_J_per_K_mol_atoms": {"50 K": 1.8, "100 K": 5.5, "200 K": 13.1, "298 K": 19.9, "600 K": 34.7, "1000 K": 46.9}, "isochoric_heat_capacity_J_per_K_mol_atoms": {"50 K": 3.4, "100 K": 7.7, "200 K": 14.7, "298 K": 18.8, "600 K": 23.1, "1000 K": 24.2}, "isochoric_specific_heat_at_298_K_J_per_g_K": 0.371, "mean_on_site_force_constant_N_per_m": {"La": 104, "Pt": 755, "Al": 260, "O": 204}, "rms_displacement_along_one_axis_at_298_K_Å": {"La": 0.091, "Pt": 0.063, "Al": 0.076, "O": 0.092}, "rms_displacement_along_one_axis_at_0_K_Å": {"La": 0.038, "Pt": 0.027, "Al": 0.046, "O": 0.057}, "rms_displacement_by_axis_at_298_K_Å": {"La": {"c": 0.068, "perpendicular to c": 0.1}, "Pt": {"c": 0.068, "perpendicular to c": 0.06}, "Al": {"c": 0.086, "perpendicular to c": 0.07}, "O": {"c": 0.095, "perpendicular to c": 0.09}}}, "ground_state": {"method": "r²SCAN", "program": "dft", "energy_above_hull_meV_per_atom": 130, "magnetic_order": "antiferromagnetic"}, "notes_on_the_results": {"notes": ["With so small a gap the electrons are smeared by 0.15 eV, as a metal's are, which can put some of them across it.", "The band gap in r²SCAN is too small for Born charges, so the LO–TO splitting is left out near Γ, and the top of each band of modes may be too low. So may the highest frequency, and any gap between the bands may be too wide or not be real.", "The zone's boundary is listed only where a wave doubles the cell. The softest mode there has 51% of its kinetic energy on La, 26% on Pt and 20% on O, and moves the atoms mostly perpendicular to c.", "It's calculated as a metal, without LO–TO splitting, so if the real crystal has a gap, the top of each band of modes may be too low.", "The forces are those of its calculated antiferromagnetic order at 0 K.", "The remaining notes are on the crystal's structure and ground state.", "Without a U, the gap in r²SCAN of a compound with moments on an open d shell can be several times too narrow.", "By the formula's charges, its Pt has four 5d electrons, and in an octahedron spin–orbit coupling usually leaves such an ion with no moment (J = 0). So the real crystal may well have no moments on Pt, and no order of them. In our tests K₂OsBr₆ and Ba₂YIrO₆ kept their moments even with the coupling, though both are really non-magnetic (Warzanowski et al., doi:10.1103/PhysRevB.108.125120, 2023; and Hammerath et al., arXiv:1707.06027, 2017)."]}, "run_times": {"this_property": ["r²SCAN single point, 62 runs (spin-polarised): from 17 s (18 atoms, 324 k-points) to 5.5 min (36 atoms, 384 k-points) on 16 vCPUs, summing to 99 min.", "phonopy, phonon spectrum and thermal properties from given force constants (9 atoms): 2 s on 4 vCPUs (Intel Xeon).", "phonopy, phonon density of states from given force constants (9 atoms): 2 s on 4 vCPUs (Intel Xeon).", "phonopy, phonon dispersion from given force constants (9 atoms): 1 s on 4 vCPUs (Intel Xeon).", "Together these used 26 vCPU-hours."]}}